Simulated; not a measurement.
{"formula": "Sr2Si", "space_group": "Pnma", "property": "point defect", "of": {"defect": "interstitial Sr"}, "method": {"name": "r²SCAN supercell at one k-point, searched from several starting structures in PBEsol, corrected for its size, and set against HSE06's band edges", "program": "VASP 6.6.1, with our DFT code for the band edges and the permittivity, and pydefect 0.10.1 for the correction", "known_error": "This sort of defect wasn't checked systematically, but donors' levels deeper than 0.1 eV were 0.4 eV from measured ones on average, and anion vacancies' 0.6 eV; formation energies were 0.5 eV off for Schottky and Frenkel pairs, nearly all in halides, and a like calculation of neutral oxygen vacancies was 0.8 eV off."}, "notes": ["Charges from +2 to −2 were calculated, in a supercell of 48 atoms whose images lie 12.6 Å apart. There, at one mean-value k-point, away from Γ, VASP relaxed 14 defect structures with PBEsol, and then, with r²SCAN, the best at each charge that the defect held. A relaxation stops, often at its first step in the second functional, once it is predicted to gain under 4 meV more in the first or 8 meV in the second, and that gain is counted. One that runs out of steps may have up to 50 meV left. The size correction (after Kumagai and Oba) uses a static permittivity of 22 to 26 by axis.", "Aligned by the mean electrostatic potential, HSE06's valence-band top lies 0.21 eV below r²SCAN's, and its conduction-band bottom 0.01 eV below r²SCAN's, whose gap is 0.62 eV with the supercell's settings. Unless it is said below, a deep level stays put while those edges move, so its depth changes by that edge's shift.", "Only its likeliest places were calculated, so a lower one may have been missed. Only the nearest neighbours are listed, so longer bonds may be left out."], "caution": "Some of these results are doubtful; see the notes after them.", "values": {"host_band_gap_eV": 0.82, "stable_charges": [2, 1, 0], "transition_levels": [{"charges": "+2/+1", "above_valence_band_eV": 0.79, "below_conduction_band_eV": 0.02, "kind": "shallow donor"}, {"charges": "+1/0", "above_valence_band_eV": 0.81, "below_conduction_band_eV": 0.01, "kind": "shallow donor"}], "formation_energy_with_fermi_level_at_valence_band_top_eV": {"+2": 1.08, "+1": 1.87, "0": 2.68}, "formation_energy_with_fermi_level_in_mid_gap_eV": 1.89, "growth_for_these_energies": {"favours_the_defect": "most", "chemical_potentials_from_elements_at_0_K_eV": {"Sr": 0.0}, "in_equilibrium_with": ["elemental Sr"]}, "opposite_growth": {"chemical_potentials_from_elements_at_0_K_eV": {"Sr": -0.29}, "in_equilibrium_with": ["solid SrSi from the Materials Project"], "adds_to_formation_energy_eV": 0.29}}, "structure": {"cell": {"a": 8.132, "b": 5.142, "c": 9.58}, "sites": [["Sr", "4c", 0.0187, 0.25, 0.1739], ["Sr", "4c", 0.1506, 0.25, 0.5785], ["Si", "4c", 0.2532, 0.25, 0.8985]], "relaxed_in": "r²SCAN", "starting_structure": "a measured one from the Crystallography Open Database"}, "ground_state": {"method": "r²SCAN", "program": "our DFT code", "energy_above_hull_meV_per_atom": 0, "magnetic_order": "none"}, "notes_on_the_results": {"notes": ["The level (+2/+1) is shallow: no deeper state of its electron was found by a search that began in PBEsol, and a hydrogen-like model with a calculated band mass of 0.28 free-electron masses binds it by roughly 0.025 eV. The level (+1/0) is shallow: no deeper state of its electron was found by a search that began in PBEsol, and a hydrogen-like model with a calculated band mass of 0.28 free-electron masses binds it by under 0.01 eV.", "At a charge of +2, it has 4 Sr at 2.94 to 3.31 Å and 4 Si at 2.97 to 3.24 Å, and 3 Sr atoms have moved 0.6 to 0.7 Å away from it.", "At a charge of 0 it or the atoms near it can rearrange, but the best such structure that was found misses being stable by 0.79 eV where it comes nearest: it has 5 Sr at 2.94 to 3.36 Å and 3 Si at 3.08 to 3.23 Å, and one Sr atom has moved 1.3 Å away from it.", "With the Fermi level at the valence-band top, the formation energy is 4.45 eV at a charge of −1 and 5.74 eV at −2. By these runs those charges are never stable, and in a larger cell the defect may not keep them.", "The remaining notes are on the crystal's structure and ground state.", "At its size, the gap in r²SCAN is typically 20 to 40% too narrow, by our tests, and can be under half the real one."]}, "run_times": {"this_property": ["Our DFT code, r²SCAN single point (12 atoms, 24 k-points): 4 s on 4 vCPUs (Intel Xeon 6975P-C).", "Our DFT code, HSE06 single point with band energies (12 atoms, 54 k-points, bands at 3 k-points): 86 s on 32 vCPUs (AMD EPYC).", "Our DFT code, r²SCAN single point with band energies (12 atoms, 54 k-points, bands at 4 k-points): 6 s on 4 vCPUs (AMD EPYC 9R45).", "Our DFT code, r²SCAN DFPT Γ-point phonons, permittivity and Born charges with their ground state (12 atoms, 108 k-points, further k-points of its own for the field's response): 5.6 min on 4 vCPUs (Intel Xeon 6975P-C).", "pydefect, finite-size charge corrections, 13 runs: 2 to 3 s each on 4 vCPUs (AMD EPYC), summing to 34 s.", "Its runs, timed or not, include those on the perfect crystal, and any on an element, but not those behind its hull of competing phases."]}}